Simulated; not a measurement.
{"formula": "FeGaTeO6", "space_group": "P-31c", "property": "lattice thermal conductivity", "of": {"temperature_K": 300}, "method": {"name": "the phonons' Boltzmann equation with three-phonon, four-phonon and isotope scattering but none by spins, and wave-like tunnelling between branches, on forces from r²SCAN+U", "program": "The DFT code, phono3py 4.13 and FourPhonon 1.3, with our own scripts for the force constants", "known_error": "In our test of r²SCAN near 300 K on 44 crystals that are bonded in three dimensions, it lay typically 13% above single crystals' measured values and 50% above polycrystals', and one in ten was off by a factor of 2. None of those was a metal or a magnet, or held hydrogen."}, "notes": ["The crystal is taken as perfectly ordered, and any mixing of its elements on one kind of site, as in a solid solution, would usually lower the conductivity, and greatly if their masses differ widely.", "The conductivity is a mean over directions, for the perfect lattice as it is at 0 K, whether or not that survives to this temperature.", "The force constants were fitted to the forces in 78 randomly displaced supercells, with Born charges found by perturbation theory with PBEsol+U, on the crystal as relaxed in that, with a U of 3.5 eV on Fe.", "The forces are those of the antiferromagnetic state that was calculated, at 0 K. Heat that the spins carry is left out, and so is their scattering of phonons. That scattering would lower the lattice's part, above all where the spins are disordered. In our test at 300 K, MnF₂, MnO and MnTe, and NiO and Fe₂O₃ with a U, came out at 0.7 to 1.4 times their measured conductivities, but Cr₂O₃ at 3.4 times.", "The strongest bonds set the cubic forces' share, which says little of a loosely held atom.", "The carriers' medians are weighted by the heat that each mode carries, and that of the free path needn't be the product of the other two. These medians follow whichever modes still carry the heat, so more scattering can raise them.", "Branches are counted from the lowest at each wavevector.", "The phonons' mesh has 405 wavevectors, and a listed mode's share of the heat is that of all its equivalent wavevectors together. The modes nearest Γ also stand for the longer waves that the mesh misses, so their shares, and those of the lowest frequencies, depend on the mesh.", "Tunnelling between branches is in the conductivity, and is left out of the shares of the heat and of the medians.", "The heat capacity and the diffusivity too are the vibrations' alone.", "Wavevectors q are in the reciprocal axes of the conventional cell.", "The values leave out spin–orbit coupling.", "The remaining notes are on the crystal's structure and ground state.", "In our tests on oxides, the gap in r²SCAN with a U missed measured ones by 0.5 eV on average, and was about as often too wide as too narrow.", "r²SCAN+U can choose the wrong magnetic order, or give one to a crystal that really has none."], "values": {"conductivity_W_per_m_K": 9.2, "conductivity_by_axis_W_per_m_K": {"a": 9.4, "b": 9.4, "c": 8.8}, "isotopically_pure_conductivity_W_per_m_K": 9.3, "conductivity_in_100_nm_grains_W_per_m_K": 6.0, "conductivity_by_axis_within_one_100_nm_grain_W_per_m_K": {"a": 6.2, "b": 6.2, "c": 5.5}, "frequency_below_which_heat_is_carried_in_100_nm_grains_cm-1": {"50%": 102, "90%": 282}, "percent_of_heat_by_the_lowest_three_branches_in_100_nm_grains": 57, "lattice_thermal_diffusivity_mm2_per_s": 3.2, "isochoric_heat_capacity_MJ_per_m3_K": 2.85, "heat_carriers": {"median_free_path_nm": 44, "median_speed_km_per_s": 3.6, "median_lifetime_ps": 9.9, "percent_of_heat_capacity_that_carries_half_the_heat": 0.91}, "frequency_below_which_heat_is_carried_cm-1": {"50%": 80, "90%": 231}, "percent_of_heat_by_frequency_cm-1": {"0 to 50": 24, "50 to 100": 40, "100 to 150": 17, "150 to 200": 7, "200 to 250": 3, "250 to 300": 4, "300 to 350": 2, "over 350": 4}, "percent_of_heat_by_branch": {"1": 27, "2": 18, "3": 24, "4": 4, "5": 6, "6": 1, "7 to 54": 20}, "modes_that_carry_the_most_heat": [{"branch": 3, "at": "q = (1/9, 0, 0)", "equivalent_wavevectors": 6, "frequency_cm-1": 64, "speed_km_per_s": 7.4, "lifetime_ps": 24, "percent_of_heat": 8.7}, {"branch": 1, "at": "q = (1/9, 0, 1/5)", "equivalent_wavevectors": 12, "frequency_cm-1": 43, "speed_km_per_s": 3.6, "lifetime_ps": 55, "percent_of_heat": 8.1}, {"branch": 3, "at": "q = (0, 0, 1/5)", "equivalent_wavevectors": 2, "frequency_cm-1": 48, "speed_km_per_s": 6.2, "lifetime_ps": 64, "percent_of_heat": 5.2}, {"branch": 3, "at": "q = (1/9, 0, 1/5)", "equivalent_wavevectors": 12, "frequency_cm-1": 80, "speed_km_per_s": 6.8, "lifetime_ps": 10, "percent_of_heat": 5.1}, {"branch": 2, "at": "q = (1/9, 0, 0)", "equivalent_wavevectors": 6, "frequency_cm-1": 35, "speed_km_per_s": 4.0, "lifetime_ps": 29, "percent_of_heat": 3.2}, {"branch": 2, "at": "q = (1/9, 0, 1/5)", "equivalent_wavevectors": 12, "frequency_cm-1": 46, "speed_km_per_s": 3.9, "lifetime_ps": 18, "percent_of_heat": 3.1}, {"branch": 1, "at": "q = (1/9, 0, 0)", "equivalent_wavevectors": 6, "frequency_cm-1": 34, "speed_km_per_s": 4.0, "lifetime_ps": 22, "percent_of_heat": 2.3}, {"branch": 1, "at": "q = (1/9, 0, 2/5)", "equivalent_wavevectors": 12, "frequency_cm-1": 65, "speed_km_per_s": 3.5, "lifetime_ps": 17, "percent_of_heat": 1.9}], "heat_capacity_weighted_anharmonic_linewidth_percent_of_frequency": 1.5, "cubic_forces_at_classical_thermal_displacements_percent_of_harmonic": 12, "four_phonon_percent_of_heat_carrying_phonons_scattering": 3, "tunnelling_percent_of_conductivity": 4}, "structure": {"cell": {"a": 5.005, "c": 8.782}, "sites": [["Fe", "2b", 0, 0, 0], ["Ga", "2c", "1/3", "2/3", 0.25], ["Te", "2d", "2/3", "1/3", 0.25], ["O", "12i", 0.0073, 0.3476, 0.6303]], "relaxed_in": "r²SCAN+U (U = 2.5 eV on Fe)", "starting_structure": "a calculated one from the Alexandria database"}, "ground_state": {"method": "r²SCAN+U", "program": "dft", "energy_above_hull_meV_per_atom": 71, "magnetic_order": "antiferromagnetic"}, "notes_on_the_results": {"notes": ["The conductivity would be 3% higher without four-phonon scattering, and 1% higher in the relaxation-time approximation.", "Our own correction for the longest sound waves, which phono3py's mesh samples poorly, gives 15% of the conductivity.", "The grains' walls are taken to scatter every phonon. The conductivity in grains includes 0.40 W/(m K) of tunnelling, which was calculated again with the walls' scattering added to the modes' widths. The values by axis within one grain include tunnelling.", "Tunnelling isn't calculated again for the mean values without four-phonon scattering and with one isotope of each element, but is held at 0.40 W/(m K).", "By the fitted force constants, the lowest optical mode at Γ is 116 cm⁻¹, moving the atoms mostly perpendicular to c, with 45% of its kinetic energy on Te, 29% on Ga and 26% on O; and the lowest mode of the waves that double the cell, at A, is 74 cm⁻¹, moving the atoms mostly perpendicular to c, with 38% of its kinetic energy on Te, 26% on O, 22% on Ga and 13% on Fe. A mode can be low because its atoms are heavy, so these shares needn't show which atom is held most loosely.", "A separate calculation of its harmonic spectrum, by frozen waves, found no imaginary mode at its own wavevectors."]}, "run_times": {"this_property": ["Drawing of randomly displaced supercells: 3 s on 4 vCPUs (AMD EPYC).", "r²SCAN+U single point, 82 runs (spin-polarised): from 11 s (54 atoms, 6 k-points) to 37 s (90 atoms, 2×2×2 k-mesh) on 16 vCPUs (AMD EPYC), summing to 29 min.", "PBEsol+U single point (18 atoms, 75 k-points, spin-polarised): 12 s on 4 vCPUs (AMD EPYC).", "PBEsol+U single point (18 atoms, 320 k-points, spin-polarised): 12 s on 16 vCPUs (AMD EPYC).", "PBEsol+U relaxation (18 atoms, 75 k-points, spin-polarised, 6 steps): 10 s on 16 vCPUs (AMD EPYC).", "PBEsol+U single point with band energies, 2 runs (18 atoms, 320 k-points, spin-polarised): 14 s (bands at 72 k-points) and 14 s (bands at 33 k-points) on 16 vCPUs (AMD EPYC).", "PBEsol+U DFPT permittivity and Born charges with their ground state (18 atoms, 75 k-points, further k-points of its own for the field's response, spin-polarised): 36 s on 16 vCPUs (AMD EPYC).", "phono3py and FourPhonon, phonon Boltzmann transport with three-phonon scattering and randomly sampled four-phonon processes, after a fit of force constants to given forces (18 atoms, 405 three-phonon q-points): 3.4 min on 16 vCPUs (Intel Xeon).", "Together these used 9.2 vCPU-hours."]}}